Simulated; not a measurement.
{"formula": "Pd3CuSb8", "space_group": "R-3", "property": "optical response and colour of a metal", "method": {"name": "r²SCAN", "program": "dft", "known_error": "In our tests on 21 metals, its reflectance near 633 nm missed the measured one by 4 percentage points in the median, but by 19 to 28 in copper, TiN and AuAl₂, and in an earlier test by 38 in VN."}, "notes": ["The spectrum is that of independent particles, without local fields or spin–orbit coupling. The free electrons' damping isn't calculated, but taken as 0.1 eV. The transitions between bands are smeared by 0.1 eV, and their lifetimes, which would smooth peaks and dips, are left out.", "A reflectance is a flat surface's at normal incidence, and the colour is that of its mirror reflection in daylight. They and ε are means over polarisations. The film is free-standing and has that mean ε, and the sunlight is AM1.5G. The sphere is far smaller than the wavelength, and a value for a range is a mean over photon energy.", "The lowest plasmon is taken as the first energy at which ε₁ rises through zero with an ε₂ under 2, or under 5 if that zero is sharp. The strongest peak of energy loss can lie far higher. Over 8 eV ε₁ often grazes zero, so the plasmon can be many eV wide, and another zero could have counted. Its energy hasn't been tested against measurement."], "structure": {"cell": {"a": 9.187, "c": 11.314}, "sites": [["Pd", "9d", 0.5, 0, 0.5], ["Cu", "3b", 0, 0, 0.5], ["Sb", "6c", 0, 0, 0.1254], ["Sb", "18f", 0.0025, 0.2502, 0.6239]], "relaxed_in": "r²SCAN", "starting_structure": "a calculated one, made by putting other elements into a structure from the Materials Project or the Crystallography Open Database and relaxing it with the learned potential PET-OMat"}, "values": {"unscreened_plasma_energy_of_free_electrons_eV": 3.37, "polarisation_of_plasmon_and_onset": "none, as they are those of the mean ε", "lowest_plasmon_eV": 15.91, "interband_onset_eV": null, "reflectance_percent": {"450 nm": 66, "550 nm": 64, "633 nm": 63, "650 nm": 62}, "permittivity_at_633_nm": {"ε1": -1.7, "ε2": 34}, "interband_ε2": {"0.5 eV": 57, "0.75 eV": 37, "1 eV": 50, "1.25 eV": 46, "1.5 eV": 44, "2 eV": 34, "3 eV": 17, "5 eV": 5.0}, "plasmonic_quality_−ε1/ε2_at_633_nm": 0.05, "colour_CIELAB": {"L*": 84, "a*": 0, "b*": -2, "C*": 2}, "sunlight_absorbed_by_an_opaque_piece_percent": 36, "daylight_through_a_10_nm_film_percent": 13, "width_of_hyperbolic_range_eV": 0.0, "absorption_of_a_small_sphere_in_water_um2_per_um3": {"400 to 700 nm": 9.7, "700 to 1350 nm": 3.2}, "mean_interband_ε2_from_800_to_2500_nm": 45}, "ground_state": {"method": "r²SCAN", "program": "dft", "energy_above_hull_meV_per_atom": 32, "magnetic_order": "none"}, "notes_on_the_results": {"notes": ["The free electrons' plasma energy is 3.37 eV (3.3 across c and 3.5 along c). The mean ε₁ first rises through zero at 0.64 eV, but with an ε₂ of 43 that is too damped to count as a plasmon. The lowest zero that is sharp, or has little loss, is the plasmon at 15.91 eV.", "Up to 8 eV, the mean ε₂ of the transitions between bands has a local peak of 49 at 1.0 eV. It is already over 1 at 0.3 eV, the lowest energy that is looked at, so no onset is given. A clear window, in which it stays under 1 just above the plasmon, is looked for only where the plasmon lies under 5 eV.", "The absorption of a small sphere of it in water has no strong, clear peak between 0.5 and 5 eV, but rises to 107 μm² per μm³ by 5 eV. The sphere's plasmon needs ε₁ near −3.5 and a small ε₂.", "From 1.53 eV to 1.61 eV, ε₁ is negative for one polarisation and positive for another, and that is the widest of several such stretches. But to count as hyperbolic it has to be larger in size than ε₂ in both, and no such range is 0.05 eV wide. Within that stretch it comes nearest at 1.56 eV, where ε is 1.6 + 42i across c and −1.4 + 43i along c."]}, "run_times": {"this_property": ["r²SCAN single point with independent-particle optics (12 atoms, 250 k-points, 193 bands, k·p interpolation between the k-points): 48 s on 16 vCPUs (AMD EPYC)."]}}